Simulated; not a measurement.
{"formula": "La2PdAl", "space_group": "P4/mmm", "property": "orbital make-up of the electronic states", "method": {"name": "r²SCAN, with Löwdin's projections of the states", "program": "our DFT code", "known_error": "In our tests on 61 crystals, our DFT code and VASP agreed within 0.05 eV on a centre and 1 point on a share nine times in ten, but another choice of orbitals often changes a share by 10 to 60% of itself, and typically moves a centre by 0.1 eV, or by 0.3 for an early metal's d and 0.7 for a metal's p."}, "notes": ["Our DFT code projects the states on free atoms' orbitals, made orthogonal by Löwdin's method, and our own script averages over energy, so counts and shares are approximate.", "A shell's centre is the mean energy of the middle 80% of its filled states, over all its element's atoms, and its marks are the means around their 10% and 90% points. Its count includes its share of the bonds, so a formally empty shell has one too.", "Energies are from the Fermi level, and states are counted down to −12 eV, or −17 for La 5d and Al 3p. A shell may have gaps between its marks, so its centre is a mean and needn't be a level. Weight in a distant band can pull a mark far out, and the centre too.", "Densities of states are of both spins, and are converged to about 5%, except beside narrow peaks and in dips. Those at the Fermi level are averaged over about 0.1 eV, so beside a steep edge they take in its tail.", "The rest of the states lies in shells that aren't named, such as most elements' outer s, or in no orbital, as between the atoms. Most metals' empty p shells aren't projected on, so their neighbours' counts and shares take in part of that weight.", "The d shell of La is wide enough to take in part of the neighbours' states, so its weight in the filled states and at the Fermi level can be too high.", "The f shell of La is empty in the free atom, so its count is mixed in from other states, and its weight in the filled states and at the Fermi level depends much on the projection."], "structure": {"cell": {"a": 3.684, "c": 7.733}, "sites": [["La", "2g", 0, 0, 0.2346], ["Pd", "1c", 0.5, 0.5, 0], ["Al", "1d", 0.5, 0.5, 0.5]], "relaxed_in": "r²SCAN", "starting_structure": "a calculated one from the Alexandria database"}, "values": {"filled_shells": {"La 5d": {"electrons_per_atom": 2.2, "centre_eV": -1.95, "lower_mark_eV": -4.4, "upper_mark_eV": -0.3}, "La 4f": {"electrons_per_atom": 0.2, "centre_eV": -1.53, "lower_mark_eV": -3.5, "upper_mark_eV": -0.2}, "Pd 4d": {"electrons_per_atom": 9.2, "centre_eV": -3.14, "lower_mark_eV": -3.6, "upper_mark_eV": -2.4}, "Al 3p": {"electrons_per_atom": 1.9, "centre_eV": -1.41, "lower_mark_eV": -3.7, "upper_mark_eV": -0.3}}, "states_at_the_fermi_level_per_eV_per_atom": 0.49, "mean_states_per_eV_per_atom_in_ranges_from_the_fermi_level": {"−1.5 to 0 eV": 0.69, "−0.3 to 0 eV": 0.72, "0 to 0.3 eV": 0.57, "0 to 1.5 eV": 0.97}, "shares_at_the_fermi_level_percent": {"La 5d": 55, "Al 3p": 18, "Pd 4d": 7, "La 4f": 7, "the rest": 12}, "states_at_the_fermi_level_per_eV_per_atom_of_its_element": {"La 5d": 0.54, "La 4f": 0.07, "Pd 4d": 0.14, "Al 3p": 0.36}}, "ground_state": {"method": "r²SCAN", "program": "our DFT code", "energy_above_hull_meV_per_atom": 99, "magnetic_order": "none"}, "notes_on_the_results": {"notes": ["Within 1.5 eV of the Fermi level the density of states, per eV and atom and averaged over about 0.1 eV, is highest (2.09) at the upper end of that range. Within 1.5 eV of the Fermi level it is lowest (0.43) at −0.80 eV."]}, "run_times": {"this_property": ["Our DFT code, r²SCAN single point with density of states (4 atoms, 500 k-points, 2,916-point k-mesh for the density of states): 15 s on 4 vCPUs (AMD EPYC)."]}}